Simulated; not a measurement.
{"formula": "Rb6OCl3", "space_group": "R-3c", "property": "magnetic ground state among collinear orders", "method": {"name": "r²SCAN+rVV10", "program": "dft", "known_error": "On insulators without a U in our tests, it told rightly whether a magnet has a net moment or is an antiferromagnet in 124 of 135, missed measured ordered moments by 0.4 μB on average, and gave an order to 9 of 22 that really have none. Its competing phases and elements may have used any of our builds. Put on one zero, their energies agreed within 0.13 meV per atom in nine of ten, but about one magnetic run in fifty ended in another state."}, "notes": ["The moments are spins alone, and a site's is that within a sphere whose radius is about 0.4 of its atom's shortest bond."], "caution": "Some of these results are doubtful; see the notes after them.", "values": {"magnetic_order": "antiferromagnetic", "kind_of_order_is_decided_in_this_method": true, "net_moment_μB_per_formula_unit": 0.0, "site_moments_μB": {"Rb": [0.01, -0.01]}, "list_of_orders": [{"order": "the ground state's order (spins opposed in none of the Rb–Rb pairs at 3.79 Å, all at 3.81 Å, none at 3.85 Å, all at 5.38 Å, none at 6.28 Å and all at 6.45 Å)", "energy_meV_per_magnetic_atom": -4.4}, {"order": "spins opposed in none of the Rb–Rb pairs at 3.79 Å, half at 3.81 Å, all at 3.85 Å, half at 5.38 Å, all at 6.28 Å and half at 6.45 Å", "energy_meV_per_magnetic_atom": -3.6}, {"order": "spins opposed in none of the Cl–Rb pairs at 3.34 Å, all at 3.50 Å, none of the Rb–Rb pairs at 3.79 Å, none at 3.81 Å, 2/3 at 3.85 Å, none at 5.38 Å, 2/3 at 6.28 Å and 2/3 at 6.45 Å", "energy_meV_per_magnetic_atom": -3.1}, {"order": "parallel spins", "energy_meV_per_magnetic_atom": 0}]}, "structure": {"cell": {"a": 12.539, "c": 15.554}, "sites": [["Rb", "36f", 0.0301, 0.1877, 0.3996], ["O", "6b", 0, 0, 0], ["Cl", "18e", 0.3795, 0, 0.25]], "relaxed_in": "r²SCAN+rVV10", "starting_structure": "a calculated one from the Alexandria database"}, "ground_state": {"method": "r²SCAN+rVV10", "program": "dft", "energy_above_hull_meV_per_atom": 18}, "notes_on_the_results": {"notes": ["By their coarse meshes of k-points, the list's energies can be several meV off.", "Spins are parallel out to 3.79 Å, and opposed in all of the Rb–Rb pairs at 3.81 Å and in none at 3.85 Å. Each spin is spread over several atoms or lies between them. The spin density's absolute value adds up to 0.89 μB per formula unit, and the moments within atomic spheres, without their signs, to 0.06. The state that counts as parallel spins has a net moment of 0.99 μB per formula unit.", "This is the lowest state found from 15 collinear starts. The list's distances and energies, per Rb, are from rougher runs with fewer k-points, on the structure relaxed from parallel spins. With the full k-points, and relaxed only where that promised a gain, this state lies 4.4 meV per Rb below parallel spins. Relaxing this order promised next to no gain, so its structure is the one to which the parallel start relaxed. Most of the moment lies outside the spheres of the atoms that count as magnetic, so these energies aren't couplings between those atoms' spins. In rougher runs, whose k-points may differ, another magnetic order lies only 1.3 meV per Rb above the one that is given, and has a gap in r²SCAN+rVV10 that is about 0.4 eV narrower. The list leaves out the starts that lost their opposed spins, or that were compared only on other k-points, and some higher states. In the list, the state at 0 is a metal."]}}